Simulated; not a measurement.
{"formula": "BaZnSiO4", "space_group": "P6_3", "property": "infrared spectrum", "method": {"name": "r²SCAN, from the harmonic vibrations at Γ and the Born charges", "program": "dft", "known_error": "In our tests of r²SCAN on 200 measured infrared and Raman lines of 41 crystals, half of the frequencies were within 1.6% and nine in ten within 7%, soft ones worst, but no intensity was compared with a measurement."}, "notes": ["By symmetry, the optical modes are 21E2, seen in Raman spectra alone; 20A + 20E1, seen in both Raman and infrared spectra; and 21B, seen in neither.", "Only a few kinds of bond are examined in naming a mode's motion, so it may also stretch others.", "The lines are at their harmonic, transverse frequencies. Stability away from Γ wasn't calculated. Intensities are areas, averaged over directions and for a mole of the formula as it's written. A relative one has the largest as 100, and is null where symmetry forbids the line. Brackets give the direction of the field that is absorbed. Only the main shares of the kinetic energy are given.", "The remaining notes are on the crystal's structure and ground state.", "The gap in r²SCAN is typically 20 to 30% too narrow, by our tests."], "caution": "Some of these results are doubtful; see the notes after them.", "structure": {"cell": {"a": 9.097, "c": 8.727}, "sites": [["Ba", "2a", 0, 0, 0], ["Ba", "2b", "1/3", "2/3", 0.0291], ["Ba", "2b", "1/3", "2/3", 0.5301], ["Zn", "6c", 0.0107, 0.3299, 0.2171], ["Si", "6c", 0.0119, 0.3399, 0.8185], ["O", "6c", 0.0657, 0.3486, 0.9979], ["O", "6c", 0.0882, 0.2344, 0.7297], ["O", "6c", 0.0957, 0.5349, 0.757], ["O", "6c", 0.1945, 0.7616, 0.3009]], "relaxed_in": "r²SCAN", "starting_structure": "a calculated one from the Materials Project"}, "values": {"infrared_active_lines": 40, "strongest_line_cm-1": 896, "its_intensity_km_per_mol": 912, "total_intensity_km_per_mol": 4193, "highest_polar_longitudinal_frequency_cm-1": 989, "lines": [{"frequency_cm-1": 17, "symmetry": "E1 (⊥ c)", "relative_intensity": 4, "raman_active": true, "kinetic_energy": "O 52%, Ba 36%"}, {"frequency_cm-1": 50, "symmetry": "E2", "relative_intensity": null, "raman_active": true, "kinetic_energy": "Ba 56%, O 26%"}, {"frequency_cm-1": 57, "symmetry": "B", "relative_intensity": null, "raman_active": false, "kinetic_energy": "O 49%, Ba 44%"}, {"frequency_cm-1": 65, "symmetry": "A (∥ c)", "relative_intensity": 0, "raman_active": true, "kinetic_energy": "Ba 82%"}, {"frequency_cm-1": 68, "symmetry": "B", "relative_intensity": null, "raman_active": false, "kinetic_energy": "Ba 67%, O 30%"}, {"frequency_cm-1": 73, "symmetry": "E1 (⊥ c)", "relative_intensity": 2, "raman_active": true, "kinetic_energy": "Ba 60%, O 29%"}, {"frequency_cm-1": 75, "symmetry": "E2", "relative_intensity": null, "raman_active": true, "kinetic_energy": "Ba 54%, O 27%, Zn 16%"}, {"frequency_cm-1": 84, "symmetry": "E2", "relative_intensity": null, "raman_active": true, "kinetic_energy": "Ba 49%, Zn 25%, O 23%"}, {"frequency_cm-1": 84, "symmetry": "A (∥ c)", "relative_intensity": 2, "raman_active": true, "kinetic_energy": "Ba 60%, O 27%"}, {"frequency_cm-1": 85, "symmetry": "E1 (⊥ c)", "relative_intensity": 0, "raman_active": true, "kinetic_energy": "Ba 55%, O 30%"}, {"frequency_cm-1": 87, "symmetry": "E2", "relative_intensity": null, "raman_active": true, "kinetic_energy": "Ba 84%"}, {"frequency_cm-1": 103, "symmetry": "B", "relative_intensity": null, "raman_active": false, "kinetic_energy": "Ba 59%, Zn 26%"}, {"frequency_cm-1": 104, "symmetry": "A (∥ c)", "relative_intensity": 2, "raman_active": true, "kinetic_energy": "Ba 39%, O 31%, Zn 24%"}, {"frequency_cm-1": 111, "symmetry": "E1 (⊥ c)", "relative_intensity": 4, "raman_active": true, "kinetic_energy": "O 46%, Ba 37%"}, {"frequency_cm-1": 113, "symmetry": "E2", "relative_intensity": null, "raman_active": true, "kinetic_energy": "O 45%, Ba 26%, Zn 24%"}, {"frequency_cm-1": 120, "symmetry": "B", "relative_intensity": null, "raman_active": false, "kinetic_energy": "Ba 57%, Zn 21%, O 21%"}, {"frequency_cm-1": 123, "symmetry": "A (∥ c)", "relative_intensity": 6, "raman_active": true, "kinetic_energy": "Ba 41%, O 30%, Zn 17%"}, {"frequency_cm-1": 131, "symmetry": "E1 (⊥ c)", "relative_intensity": 4, "raman_active": true, "kinetic_energy": "Zn 50%, O 25%, Ba 16%"}, {"frequency_cm-1": 132, "symmetry": "B", "relative_intensity": null, "raman_active": false, "kinetic_energy": "Zn 49%, O 24%, Ba 17%"}, {"frequency_cm-1": 136, "symmetry": "E2", "relative_intensity": null, "raman_active": true, "kinetic_energy": "O 48%, Zn 35%"}, {"frequency_cm-1": 139, "symmetry": "A (∥ c)", "relative_intensity": 0, "raman_active": true, "kinetic_energy": "Zn 40%, O 39%"}, {"frequency_cm-1": 142, "symmetry": "A (∥ c)", "relative_intensity": 2, "raman_active": true, "kinetic_energy": "Zn 47%, O 34%, Ba 15%"}, {"frequency_cm-1": 146, "symmetry": "E1 (⊥ c)", "relative_intensity": 4, "raman_active": true, "kinetic_energy": "Zn 42%, O 28%, Ba 27%"}, {"frequency_cm-1": 148, "symmetry": "B", "relative_intensity": null, "raman_active": false, "kinetic_energy": "Zn 44%, Ba 29%, O 24%"}, {"frequency_cm-1": 168, "symmetry": "E2", "relative_intensity": null, "raman_active": true, "kinetic_energy": "O 59%, Zn 35%"}, {"frequency_cm-1": 174, "symmetry": "B", "relative_intensity": null, "raman_active": false, "kinetic_energy": "Zn 45%, O 28%, Ba 23%"}, {"frequency_cm-1": 177, "symmetry": "E1 (⊥ c)", "relative_intensity": 0, "raman_active": true, "kinetic_energy": "O 47%, Zn 30%, Ba 19%"}, {"frequency_cm-1": 179, "symmetry": "E2", "relative_intensity": null, "raman_active": true, "kinetic_energy": "O 44%, Zn 36%"}, {"frequency_cm-1": 185, "symmetry": "A (∥ c)", "relative_intensity": 0, "raman_active": true, "kinetic_energy": "O 74%, Zn 24%", "motion": "turns SiO₄ groups"}, {"frequency_cm-1": 200, "symmetry": "B", "relative_intensity": null, "raman_active": false, "kinetic_energy": "O 48%, Zn 40%"}, {"frequency_cm-1": 220, "symmetry": "E2", "relative_intensity": null, "raman_active": true, "kinetic_energy": "O 58%, Zn 19%, Si 18%", "motion": "shifts SiO₄ groups"}, {"frequency_cm-1": 230, "symmetry": "E1 (⊥ c)", "relative_intensity": 11, "raman_active": true, "kinetic_energy": "O 73%"}, {"frequency_cm-1": 237, "symmetry": "A (∥ c)", "relative_intensity": 29, "raman_active": true, "kinetic_energy": "O 48%, Zn 44%"}, {"frequency_cm-1": 244, "symmetry": "E2", "relative_intensity": null, "raman_active": true, "kinetic_energy": "O 66%, Zn 21%"}, {"frequency_cm-1": 245, "symmetry": "E1 (⊥ c)", "relative_intensity": 8, "raman_active": true, "kinetic_energy": "O 59%, Zn 28%"}, {"frequency_cm-1": 251, "symmetry": "B", "relative_intensity": null, "raman_active": false, "kinetic_energy": "O 70%, Si 20%", "motion": "shifts SiO₄ groups"}, {"frequency_cm-1": 259, "symmetry": "E2", "relative_intensity": null, "raman_active": true, "kinetic_energy": "O 61%, Zn 25%"}, {"frequency_cm-1": 265, "symmetry": "A (∥ c)", "relative_intensity": 0, "raman_active": true, "kinetic_energy": "O 70%, Si 19%"}, {"frequency_cm-1": 266, "symmetry": "E1 (⊥ c)", "relative_intensity": 34, "raman_active": true, "kinetic_energy": "O 46%, Zn 38%, Si 16%"}, {"frequency_cm-1": 274, "symmetry": "B", "relative_intensity": null, "raman_active": false, "kinetic_energy": "O 70%, Zn 17%"}, {"frequency_cm-1": 282, "symmetry": "B", "relative_intensity": null, "raman_active": false, "kinetic_energy": "O 62%, Si 26%", "motion": "shifts SiO₄ groups"}, {"frequency_cm-1": 289, "symmetry": "A (∥ c)", "relative_intensity": 0, "raman_active": true, "kinetic_energy": "O 58%, Zn 23%, Si 16%"}, {"frequency_cm-1": 362, "symmetry": "E2", "relative_intensity": null, "raman_active": true, "kinetic_energy": "O 76%, Zn 17%"}, {"frequency_cm-1": 366, "symmetry": "B", "relative_intensity": null, "raman_active": false, "kinetic_energy": "O 79%"}, {"frequency_cm-1": 369, "symmetry": "E1 (⊥ c)", "relative_intensity": 5, "raman_active": true, "kinetic_energy": "O 76%, Zn 17%"}, {"frequency_cm-1": 375, "symmetry": "A (∥ c)", "relative_intensity": 0, "raman_active": true, "kinetic_energy": "O 82%"}, {"frequency_cm-1": 390, "symmetry": "E2", "relative_intensity": null, "raman_active": true, "kinetic_energy": "O 87%"}, {"frequency_cm-1": 396, "symmetry": "E1 (⊥ c)", "relative_intensity": 2, "raman_active": true, "kinetic_energy": "O 91%", "motion": "bends SiO₄ groups"}, {"frequency_cm-1": 401, "symmetry": "B", "relative_intensity": null, "raman_active": false, "kinetic_energy": "O 97%"}, {"frequency_cm-1": 407, "symmetry": "E2", "relative_intensity": null, "raman_active": true, "kinetic_energy": "O 85%", "motion": "bends SiO₄ groups"}, {"frequency_cm-1": 410, "symmetry": "A (∥ c)", "relative_intensity": 2, "raman_active": true, "kinetic_energy": "O 93%", "motion": "turns SiO₄ groups"}, {"frequency_cm-1": 414, "symmetry": "E1 (⊥ c)", "relative_intensity": 0, "raman_active": true, "kinetic_energy": "O 89%", "motion": "bends SiO₄ groups"}, {"frequency_cm-1": 431, "symmetry": "A (∥ c)", "relative_intensity": 0, "raman_active": true, "kinetic_energy": "O 92%", "motion": "bends SiO₄ groups"}, {"frequency_cm-1": 431, "symmetry": "B", "relative_intensity": null, "raman_active": false, "kinetic_energy": "O 87%", "motion": "bends SiO₄ groups"}, {"frequency_cm-1": 495, "symmetry": "E1 (⊥ c)", "relative_intensity": 2, "raman_active": true, "kinetic_energy": "O 59%, Si 38%", "motion": "bends SiO₄ groups"}, {"frequency_cm-1": 497, "symmetry": "A (∥ c)", "relative_intensity": 6, "raman_active": true, "kinetic_energy": "O 61%, Si 36%", "motion": "bends SiO₄ groups"}, {"frequency_cm-1": 500, "symmetry": "E2", "relative_intensity": null, "raman_active": true, "kinetic_energy": "O 60%, Si 34%", "motion": "bends SiO₄ groups"}, {"frequency_cm-1": 517, "symmetry": "B", "relative_intensity": null, "raman_active": false, "kinetic_energy": "O 67%, Si 30%", "motion": "bends SiO₄ groups"}, {"frequency_cm-1": 543, "symmetry": "E1 (⊥ c)", "relative_intensity": 22, "raman_active": true, "kinetic_energy": "O 74%, Si 23%", "motion": "bends SiO₄ groups"}, {"frequency_cm-1": 547, "symmetry": "E2", "relative_intensity": null, "raman_active": true, "kinetic_energy": "O 75%, Si 23%", "motion": "bends SiO₄ groups"}, {"frequency_cm-1": 548, "symmetry": "A (∥ c)", "relative_intensity": 0, "raman_active": true, "kinetic_energy": "O 75%, Si 19%", "motion": "bends SiO₄ groups"}, {"frequency_cm-1": 552, "symmetry": "E2", "relative_intensity": null, "raman_active": true, "kinetic_energy": "O 75%, Si 21%", "motion": "bends SiO₄ groups"}, {"frequency_cm-1": 553, "symmetry": "E1 (⊥ c)", "relative_intensity": 24, "raman_active": true, "kinetic_energy": "O 75%, Si 22%", "motion": "bends SiO₄ groups"}, {"frequency_cm-1": 565, "symmetry": "B", "relative_intensity": null, "raman_active": false, "kinetic_energy": "O 77%, Si 17%", "motion": "bends SiO₄ groups"}, {"frequency_cm-1": 570, "symmetry": "B", "relative_intensity": null, "raman_active": false, "kinetic_energy": "O 80%", "motion": "bends SiO₄ groups"}, {"frequency_cm-1": 571, "symmetry": "A (∥ c)", "relative_intensity": 4, "raman_active": true, "kinetic_energy": "O 80%", "motion": "bends SiO₄ groups"}, {"frequency_cm-1": 865, "symmetry": "E2", "relative_intensity": null, "raman_active": true, "kinetic_energy": "O 94%", "motion": "stretches Si–O"}, {"frequency_cm-1": 865, "symmetry": "A (∥ c)", "relative_intensity": 22, "raman_active": true, "kinetic_energy": "O 89%", "motion": "stretches Si–O"}, {"frequency_cm-1": 865, "symmetry": "B", "relative_intensity": null, "raman_active": false, "kinetic_energy": "O 98%", "motion": "stretches Si–O symmetrically"}, {"frequency_cm-1": 867, "symmetry": "E1 (⊥ c)", "relative_intensity": 6, "raman_active": true, "kinetic_energy": "O 92%", "motion": "stretches Si–O"}, {"frequency_cm-1": 896, "symmetry": "E1 (⊥ c)", "relative_intensity": 100, "raman_active": true, "kinetic_energy": "O 60%, Si 40%", "motion": "stretches Si–O antisymmetrically"}, {"frequency_cm-1": 900, "symmetry": "E2", "relative_intensity": null, "raman_active": true, "kinetic_energy": "O 59%, Si 41%", "motion": "stretches Si–O antisymmetrically"}, {"frequency_cm-1": 905, "symmetry": "A (∥ c)", "relative_intensity": 39, "raman_active": true, "kinetic_energy": "O 61%, Si 39%", "motion": "stretches Si–O antisymmetrically"}, {"frequency_cm-1": 912, "symmetry": "E2", "relative_intensity": null, "raman_active": true, "kinetic_energy": "O 62%, Si 38%", "motion": "stretches Si–O antisymmetrically"}, {"frequency_cm-1": 912, "symmetry": "E1 (⊥ c)", "relative_intensity": 70, "raman_active": true, "kinetic_energy": "O 65%, Si 35%", "motion": "stretches Si–O antisymmetrically"}, {"frequency_cm-1": 917, "symmetry": "A (∥ c)", "relative_intensity": 32, "raman_active": true, "kinetic_energy": "O 66%, Si 34%", "motion": "stretches Si–O antisymmetrically"}, {"frequency_cm-1": 918, "symmetry": "B", "relative_intensity": null, "raman_active": false, "kinetic_energy": "O 58%, Si 42%", "motion": "stretches Si–O antisymmetrically"}, {"frequency_cm-1": 930, "symmetry": "B", "relative_intensity": null, "raman_active": false, "kinetic_energy": "O 56%, Si 44%", "motion": "stretches Si–O antisymmetrically"}, {"frequency_cm-1": 938, "symmetry": "A (∥ c)", "relative_intensity": 2, "raman_active": true, "kinetic_energy": "O 58%, Si 42%", "motion": "stretches Si–O antisymmetrically"}, {"frequency_cm-1": 971, "symmetry": "E1 (⊥ c)", "relative_intensity": 5, "raman_active": true, "kinetic_energy": "O 62%, Si 38%", "motion": "stretches Si–O antisymmetrically"}, {"frequency_cm-1": 971, "symmetry": "E2", "relative_intensity": null, "raman_active": true, "kinetic_energy": "O 63%, Si 37%", "motion": "stretches Si–O antisymmetrically"}, {"frequency_cm-1": 987, "symmetry": "B", "relative_intensity": null, "raman_active": false, "kinetic_energy": "O 64%, Si 36%", "motion": "stretches Si–O antisymmetrically"}]}, "ground_state": {"method": "r²SCAN", "program": "dft", "energy_above_hull_meV_per_atom": 10, "magnetic_order": "none"}, "notes_on_the_results": {"notes": ["The Born charges, as means over directions and each element's atoms, are 2.69 for Ba, 2.01 for Zn, 3.00 for Si and −1.93 for O. A line's dipole needn't follow from the mean Born charges, since their principal values run from −2.70 to −1.34 for O.", "The polar mode at 17 cm⁻¹ is so soft that a small error in the forces would move it far.", "The lowest vibration at Γ, at 17 cm⁻¹, is too near zero to tell whether the crystal would distort."]}, "run_times": {"this_property": ["r²SCAN DFPT Γ-point phonons, permittivity and Born charges with their ground state (42 atoms, 3×3×3 k-mesh, further k-points of its own for the field's response): 4.0 min on 16 vCPUs (AMD EPYC)."]}}